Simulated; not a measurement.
{"step": "H2* → 2 H*", "covered_by": "H*, 20 in the cell, or 14.8 a nm²", "face": "Ru(10-15)", "about": "Part of a network of reactions for the thermal atomic layer deposition of Ru on itself. The slab was cut from the crystal at rev-vdW-DF2's lattice (a = 2.711, c = 4.276 Å), and is 7.2 Å thick, with its lowest 50% of atoms held. It has narrow (0001) terraces, between steps of both close-packed sorts. In rev-vdW-DF2's tests of this slab with Cl, CO and an adatom, a finer k-mesh than the energies' moved an energy of adsorption by up to 0.01 eV (0.6%), a wider cell (where the site was the same) by 0.01 eV (0.6%), and more held layers by 0.13 eV (7.0%), where the percentages are of those energies' mean size.", "method": "Plane-wave PAW DFT in our DFT code. rev-vdW-DF2 made the structures and vibrations, from starts that learned potentials proposed, and r²SCAN+rVV10, optB88-vdW and RPBE are single points on those structures. optB88-vdW is close kin to rev-vdW-DF2, so their agreement shows little. RPBE has no dispersion, so it binds large fragments too weakly, to the slab and to each other. A star marks what is adsorbed. Energies are electronic, with no zero-point energy unless they say so. PET-MAD ran with D3 dispersion. The slab is Ru80, with its lowest 40 atoms held, in a cell of 1.35 nm² by 22.5 Å, with a dipole correction. Its k-mesh is 2×2 shifted for structures and 3×3 for energies, which are extrapolated from a Gaussian smearing of 0.2 eV. Each energy had a search for lower electronic states. rev-vdW-DF2's also tested for a magnet, and the other methods have spin only where it found one. In a bond or a structure the slab's atoms are marked (s) and the layer's (l), and z is from the slab's highest atom under the layer alone. Atoms count as bonded within 1.22 times the sum of their covalent radii plus 0.1 Å, and hollows of different stacking aren't told apart. Wavenumbers are with the slab held still, so by the reduced mass the stretch of a bond to one of its atoms is too low, by up to about half where that atom is much the lighter. The layer is held still too, so the stretch of a heavy atom's bond to one of its light atoms can be several times too low. The layer's copies are spectators, and whatever the equation names is added to them. Every structure has that same count, which stay whole on the slab but are arranged anew, and its energy is taken against the layer alone, as its own search arranged it, which needn't be the lowest way. What is added can squeeze the spectators into the rest of a small cell, which can cost more than on a wide face at this coverage. Only a metal atom that is added, bare or in a complex, may bond to spectators, and not if one of its ligands is their like. Any other bond to one counts as another species, and so as another step. Whether such a layer would form, or last at a process's temperature, isn't tested here. Each reactant and product is at its lowest found, in a cell of its own with the whole layer. But H2* was sought by landing the free molecule, so a lower form may lie behind a barrier. A path may pass through such a form, and the values still count from the given one.", "the_layer_alone_in_rev-vdW-DF2": {"copies_by_their_bonds": {"H to 2 Ru": 12, "H to 3 Ru": 8}}, "search": "The learned potential PET-MAD began 18 scans and 40 guesses with the bonds half made, tried tops in 64 further arrangements of the spectators, and refined the lowest. DFT tried 4 of its lowest paths, and a lower one may exist. Moves between sites, of the spectators too, are taken to be faster than the step.", "known_errors": ["Against 15 barriers of small molecules on Ru, Rh, Ir and NiAl, derived from measurements (three are those of functionals that match molecular beams, one of them RPBE), the mean absolute error was 0.41 eV (46% of the mean size) in rev-vdW-DF2, 0.50 (55%) in r²SCAN+rVV10, 0.35 (39%) in optB88-vdW and 0.16 (18%) in RPBE. On average rev-vdW-DF2 put the 7 from the gas 0.56 eV (77%) too low, the 5 splittings on the surface 0.29 eV (31%) too low and the 3 recombinations 0.28 eV (22%) too high. In rev-vdW-DF2, 29 differences between them of over 0.2 eV (0.87 on average) were 58% off, and 86% had the right sign. So rev-vdW-DF2 missed our pass mark (0.2 eV and 25%, with differences under 50% off and 85% right in sign). RPBE met it. Trends between faces are barely tested. No measured case had a halogen, a precursor or a large ligand, or was on Mo or a silicide.", "That check is of clean faces. Among spectators only two values were checked, water's binding among O on Ru and CO's barrier to burning among O on Rh (with 0.44 of a layer, against the measured 0.5), and the mean absolute error was 0.18 eV (20% of the mean size) in rev-vdW-DF2, 0.33 (37%) in r²SCAN+rVV10, 0.18 (21%) in optB88-vdW and 0.27 (30%) in RPBE. These are too few for a pass.", "A lower arrangement may exist. A fragment that is no step's reactant has seldom had such a start.", "Of 161 random states and tops on covered faces, a search twice as long from another seed found one lower by over 0.1 eV for 29 (18%), by 1.12 eV at most, and only a higher one for 25. It found one for 1 of the 2 that had none.", "In 14 random cases with no spin in the narrower cells, VASP's r²SCAN+rVV10 gave the saddles' heights over their two ends within 0.008 eV of this program's on average (1.0% of their mean size), and 0.04 eV at worst."], "outcome": "The top is a saddle that was converged on DFT's forces, with a negative curvature along its mode. DFT relaxations from its two sides gave the structures before and after it. Those could stop at 0.05 eV/Å, so either may be a shelf and no true minimum.", "top_above_the_reactants_eV": {"covered": {"rev-vdW-DF2": 0.07, "r²SCAN+rVV10": 0.07, "optB88-vdW": 0.08, "RPBE": 0.06, "range": "0.02 eV, of values near zero (0.01 eV without RPBE)"}, "clean": {"rev-vdW-DF2": 0.11, "r²SCAN+rVV10": 0.07, "optB88-vdW": 0.12, "RPBE": 0.13}}, "top_above_the_free_molecule_eV": {"covered": {"rev-vdW-DF2": -0.27, "r²SCAN+rVV10": -0.45, "optB88-vdW": -0.12, "RPBE": 0.02, "range": "0.47 eV, 219% of their mean size (0.33 eV without RPBE)", "signs": "too near zero to tell"}, "clean": {"rev-vdW-DF2": -0.5, "r²SCAN+rVV10": -0.69, "optB88-vdW": -0.42, "RPBE": -0.28}}, "top_above_the_products_eV": {"covered": {"rev-vdW-DF2": 0.5, "r²SCAN+rVV10": 0.52, "optB88-vdW": 0.49, "RPBE": 0.43, "range": "0.09 eV, 19% of their mean size (0.03 eV without RPBE)"}, "clean": {"rev-vdW-DF2": 0.78, "r²SCAN+rVV10": 0.82, "optB88-vdW": 0.79, "RPBE": 0.77}}, "reaction_energy_eV": {"covered": {"rev-vdW-DF2": -0.43, "r²SCAN+rVV10": -0.44, "optB88-vdW": -0.42, "RPBE": -0.37, "range": "0.07 eV, 17% of their mean size (0.02 eV without RPBE)", "signs": "agree"}, "clean": {"rev-vdW-DF2": -0.68, "r²SCAN+rVV10": -0.75, "optB88-vdW": -0.67, "RPBE": -0.64}}, "rise_of_the_top_from_the_clean_face_eV": {"rev-vdW-DF2": 0.23, "r²SCAN+rVV10": 0.25, "optB88-vdW": 0.3, "RPBE": 0.3, "range": "0.07 eV, 26% of their mean size (0.07 eV without RPBE)", "signs": "agree"}, "entrance": "PET-MAD pressed the molecule through the layer onto the slab and lifted it off in several ways, and DFT relaxed only the highest point of the lowest one or two, with the height of its centre held and springs that keep its bonds from stretching far, which can raise it. A point whose layer then moved by over 0.8 Å is passed over, so the easiest way in may be lower. It lay 2.0 Å from the slab, and at -0.08 eV against the free molecule in rev-vdW-DF2. So no clear barrier over the gas was seen, but the potential may hide one further in. The layer moved by up to 0.6 Å in that relaxation, so a point further in may lie higher.", "rates": {"about": "By transition-state theory, at kT/h over the highest in free energy of the top and the two sides, with no tunnelling, diffusion or count of equivalent paths. Where two fragments meet, a constant is per site, and is to be multiplied by both coverages. The adsorbate's atoms vibrate harmonically on a rigid slab, with imaginary modes and those under 50 cm⁻¹ raised to that, which understates the entropy of what is loosely bound. They leave out the layer's own vibrations and the entropy of its arrangements.", "°C": [200, 300, 400], "forward": {"rev-vdW-DF2_zero_point_change_to_the_top_eV": -0.08, "rev-vdW-DF2_prefactor_over_the_top_at_300_°C_per_s": "7.8e+12", "log10_rate_constant_per_s": {"rev-vdW-DF2": [12.9, 12.9, 13.0], "r²SCAN+rVV10": [12.9, 12.9, 13.0], "optB88-vdW": [12.8, 12.9, 12.9], "RPBE": [13.0, 13.0, 13.0], "range": [0.2, 0.1, 0.1], "range_without_RPBE": [0.1, 0.0, 0.1]}}, "backward": {"rev-vdW-DF2_zero_point_change_to_the_top_eV": -0.04, "rev-vdW-DF2_prefactor_over_the_top_at_300_°C_per_s": "1.8e+13", "log10_rate_constant_per_s": {"rev-vdW-DF2": [8.3, 9.3, 9.9], "r²SCAN+rVV10": [8.1, 9.1, 9.8], "optB88-vdW": [8.3, 9.3, 9.9], "RPBE": [9.0, 9.8, 10.4], "range": [0.9, 0.7, 0.6], "range_without_RPBE": [0.2, 0.2, 0.1]}}, "from_the_gas": {"about": "Of an ideal gas that is trapped at every collision, and then either leaves or takes this step, on 15 sites a nm². It assumes a free way to where the path begins, which may be a ready hole in the layer, so the real chance may be orders of magnitude lower.", "collisions_per_site_and_s_at_10_Pa": [57000.0, 52000.0, 48000.0], "log10_chance_per_collision_if_the_way_in_is_free": {"rev-vdW-DF2": [0.0, -0.1, -0.1], "r²SCAN+rVV10": [0.0, 0.0, 0.0], "optB88-vdW": [-0.5, -0.7, -0.8], "RPBE": [-1.8, -1.8, -1.7], "range": [1.8, 1.8, 1.7], "range_without_RPBE": [0.5, 0.7, 0.8]}}}, "in_rev-vdW-DF2": {"apart": {"H2*": "H to 1 Ru (×2)", "H*": "H to 2 Ru"}, "along_the_path": {"before": {"eV_against_the_top_on_the_structures_mesh": -0.05, "parting_H1–H2_Å": 0.9, "bonded": "H to 1 Ru (×2)"}, "top": {"eV_against_the_top_on_the_structures_mesh": 0.0, "parting_H1–H2_Å": 1.16, "bonded": "H to 1 Ru (×2)"}, "after": {"eV_against_the_top_on_the_structures_mesh": -0.5, "parting_H1–H2_Å": 2.58, "bonded": "H to 3 Ru; H to 2 Ru"}}, "at_the_top": {"bonds_to_the_slab_Å": {"H1–Ru(s)": [1.65], "H2–Ru(s)": [1.69]}, "bader_charge_e": -0.1, "bader_charges_e": {"H1": -0.04, "H2": -0.05}, "work_function_eV": {"the_layer_alone": 5.52, "with_it": 5.37}, "wavenumbers_cm-1": "669i 267 435 540 1718 1908", "to_the_nearest_spectators_Å": ["H1–H(l) 2.10", "H2–H(l) 2.17", "H2–H(l) 2.42"], "structure_Å": "H1 0.00 0.00 1.42; H2 -0.44 -1.07 1.38; Ru(s) -0.92 -0.13 0.06; H(l) -1.71 1.14 1.01; H(l) -2.15 -1.59 0.14; H(l) 1.17 -2.65 0.50"}}, "doubts": ["Some of these results are doubtful; see the notes after them."], "notes_on_the_results": {"doubts": ["In rev-vdW-DF2 2 of 6 starts of H2* didn't stay as they were. The lowest of those became 2 H*, 0.05 eV below the given state, which may be short-lived.", "On PET-MAD 13 of 56 starts of H2* broke up, so it may split where it reaches the slab, as most of those starts put it in a ready hole in the layer. Its state is only the lowest that stayed whole.", "On PET-MAD 29 of 40 starts of H2* on the clean face broke up, so it may split as it lands. Its state is only the lowest that stayed whole."]}, "run_times": ["a search for a fragment's layers with the learned potential PET-MAD (112 atoms): 1,544 s on 16 vCPUs (AMD EPYC).", "anneals by molecular dynamics, and relaxations with a learned potential, and not DFT (100 atoms): 58 s on one shared H100.", "relaxations with a learned potential, and not DFT (100 atoms): 1 s on one shared H100.", "rev-vdW-DF2 relaxation of a slab in our DFT code, 4 runs (100 atoms): 67 to 120 s each on 16 vCPUs (AMD EPYC).", "rev-vdW-DF2 single point on a slab in our DFT code, with a search for lower electronic states, 3 runs (100 to 102 atoms): 74 to 478 s each on 16 vCPUs (AMD EPYC, Intel Xeon).", "a search for a fragment's poses with the learned potential PET-MAD (82 atoms): 436 s on 16 vCPUs (Intel Xeon).", "a search for a step's saddles with the learned potential PET-MAD, 2 runs (82 to 102 atoms): 802 to 1,786 s each on 16 vCPUs (AMD EPYC).", "a search for a fragment's poses among spectators with the learned potential PET-MAD (102 atoms): 713 s on 16 vCPUs (Intel Xeon).", "rev-vdW-DF2 search for a saddle and its ends in our DFT code, with the learned potential PET-MAD choosing the steps (102 atoms): 2,929 s on 16 vCPUs (Intel Xeon).", "r²SCAN+rVV10 single point on a slab in our DFT code, with a search for lower electronic states, 2 runs (100 to 102 atoms): 187 to 202 s each on 16 vCPUs (AMD EPYC).", "optB88-vdW single point on a slab in our DFT code, with a search for lower electronic states, 2 runs (100 to 102 atoms): 64 to 185 s each on 16 vCPUs (AMD EPYC, Intel Xeon).", "RPBE single point on a slab in our DFT code, with a search for lower electronic states, 2 runs (100 to 102 atoms): 47 to 59 s each on 16 vCPUs (AMD EPYC).", "rev-vdW-DF2 force constants of an adsorbate by finite differences in our DFT code (102 atoms): 209 s on 16 vCPUs (AMD EPYC)."]}